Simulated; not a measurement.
{"step": "Si(CH3)(N(C(CH3)(NCH3))(CH3))* → Me-amd* + SiCH3*", "abbreviations": {"Me-amd": "N,N'-dimethylacetamidinate, C4H9N2"}, "face": "Ir(111)", "about": "Part of a network of reactions for the thermal atomic layer deposition of Ir on itself. The slab was cut from the crystal at rev-vdW-DF2's lattice (a = 3.859 Å), and is 11.1 Å thick, with its lowest 67% of atoms held. In rev-vdW-DF2's tests of this slab with Cl, CO and an adatom, a finer k-mesh than the energies' moved an energy of adsorption by up to 0.02 eV (1.0%), a wider cell (where the site was the same) by 0.05 eV (2.3%), and more held layers by 0.06 eV (2.9%), where the percentages are of those energies' mean size.", "method": "Plane-wave PAW DFT in our DFT code. rev-vdW-DF2 made the structures and vibrations, from starts that learned potentials proposed, and r²SCAN+rVV10, optB88-vdW and RPBE are single points on those structures. optB88-vdW is close kin to rev-vdW-DF2, so their agreement shows little, and RPBE has no dispersion, so it binds large fragments too weakly. A star marks what is adsorbed. Each fragment is alone in its cell on a clean face, where a film that grows is crowded and rough. Energies are electronic, with no zero-point energy unless they say so. The slab is Ir96, with its lowest 64 atoms held, in a cell of 1.03 nm² by 30 Å, with a dipole correction. Its k-mesh is 2×2 shifted for structures and 3×3 shifted for energies, which are extrapolated from a Gaussian smearing of 0.2 eV. Each energy had a search for lower electronic states. rev-vdW-DF2's also tested for a magnet, and the other methods have spin only where it found one. Wavenumbers are with the slab held still, so by the reduced mass the stretch of a bond to one of its atoms is too low, by up to about half where that atom is much the lighter. Reactants and products are each at their lowest found, and apart, from runs that aren't among those timed here. Atoms count as bonded within 1.22 times the sum of their covalent radii plus 0.1 Å, and hollows of different stacking aren't told apart.", "search": "The learned potential PET-MAD began 18 scans and 40 guesses with the bonds half made, and refined the lowest, which it also tried at 24 other places. Another learned potential climbed from 32 copies of the lowest tops. DFT tried 2 of the lowest paths, and a lower one may exist. Moves between sites and conformers are taken to be faster than the step. One calculator jumped between all these structures, which is the likely cause of any warning on its trajectory's energy.", "known_errors": ["Against 15 barriers of small molecules on Ru, Rh, Ir and NiAl, derived from measurements (three are those of functionals that match molecular beams, one of them RPBE), the mean absolute error was 0.41 eV (46% of the mean size) in rev-vdW-DF2, 0.50 (55%) in r²SCAN+rVV10, 0.35 (39%) in optB88-vdW and 0.16 (18%) in RPBE. On average rev-vdW-DF2 put the 7 from the gas 0.56 eV (77%) too low, the 5 splittings on the surface 0.29 eV (31%) too low and the 3 recombinations 0.28 eV (22%) too high. In rev-vdW-DF2, 29 differences between them of over 0.2 eV (0.87 on average) were 58% off, and 86% had the right sign. So rev-vdW-DF2 missed our pass mark (0.2 eV and 25%, with differences under 50% off and 85% right in sign). RPBE met it. Trends between faces are barely tested. No measured case had a halogen, a precursor or a large ligand, or was on Mo or a silicide.", "A random 162 steps were searched again on PET-MAD alone, about three times as hard and from another seed. In rev-vdW-DF2 its top was over 0.1 eV lower (about 14% of a typical barrier) in 24, and that much higher in 11. Only 10 of the lower ones were converged saddles that lead to the products, and those were at most 0.5 eV lower.", "As a test of the program alone, VASP made r²SCAN+rVV10 single points on the same structures for 1099 steps of smaller fragments without spin. Its barriers differed from our DFT code's by a mean 0.004 eV (0.6% of their mean size), and by at most 0.03."], "outcome": "The top is a saddle that was converged on DFT's forces, with a negative curvature along its mode. DFT relaxations from its two sides gave the structures before and after it. Those could stop at 0.05 eV/Å, so either may be a shelf and no true minimum.", "top_above_the_reactants_eV": {"rev-vdW-DF2": 0.21, "r²SCAN+rVV10": 0.24, "optB88-vdW": 0.22, "RPBE": 0.19, "range": "0.05 eV, 23% of their mean size (0.03 eV without RPBE)"}, "reaction_energy_eV": {"rev-vdW-DF2": -0.38, "r²SCAN+rVV10": -0.43, "optB88-vdW": -0.36, "RPBE": -0.6, "range": "0.24 eV, 54% of their mean size (0.07 eV without RPBE)", "signs": "agree"}, "rates": {"about": "By transition-state theory, at kT/h over the highest in free energy of the top and the two sides, with no tunnelling, diffusion or count of equivalent paths. Where two fragments meet, a constant is per site, and is to be multiplied by both coverages. The adsorbate's atoms vibrate harmonically on a rigid slab, with imaginary modes and those under 50 cm⁻¹ raised to that, which understates the entropy of what is loosely bound.", "°C": [200, 300, 400], "forward": {"rev-vdW-DF2_zero_point_change_to_the_top_eV": -0.02, "rev-vdW-DF2_prefactor_over_the_top_at_300_°C_per_s": "8.4e+12", "log10_rate_constant_per_s": {"rev-vdW-DF2": [10.9, 11.3, 11.5], "r²SCAN+rVV10": [10.5, 11.0, 11.3], "optB88-vdW": [10.8, 11.2, 11.5], "RPBE": [11.1, 11.5, 11.7], "range": [0.6, 0.5, 0.4], "range_without_RPBE": [0.4, 0.3, 0.2]}}, "backward": {"rev-vdW-DF2_zero_point_change_to_the_top_eV": 0.0, "rev-vdW-DF2_prefactor_over_the_top_at_300_°C_per_s": "1.1e+12", "log10_rate_constant_per_s": {"rev-vdW-DF2": [5.7, 6.8, 7.6], "r²SCAN+rVV10": [4.9, 6.2, 7.0], "optB88-vdW": [5.8, 6.9, 7.7], "RPBE": [3.7, 5.1, 6.1], "range": [2.1, 1.8, 1.6], "range_without_RPBE": [0.9, 0.7, 0.7]}}}, "in_rev-vdW-DF2": {"apart": {"Si(CH3)(N(C(CH3)(NCH3))(CH3))*": "N to 1 Ir (×2); Si to 3 Ir", "Me-amd*": "N to 1 Ir (×2)", "SiCH3*": "Si to 3 Ir"}, "along_the_path": {"before": {"eV_against_the_top_on_the_structures_mesh": -0.19, "parting_N11–Si16_Å": 1.94, "bonded": "N to 1 Ir (×2); Si to 3 Ir"}, "top": {"eV_against_the_top_on_the_structures_mesh": 0.0, "parting_N11–Si16_Å": 2.41, "bonded": "N to 1 Ir (×2); Si to 3 Ir"}, "after": {"eV_against_the_top_on_the_structures_mesh": -0.4, "parting_N11–Si16_Å": 3.39, "bonded": "N to 1 Ir (×2); Si to 3 Ir"}}, "at_the_top": {"bonds_to_the_slab_Å": {"N5–Ir(s)": [2.08], "N11–Ir(s)": [2.13], "Si16–Ir(s)": [2.28, 2.29, 2.8]}, "own_bonds_Å": {"C1–N5": 1.47, "N5–C6": 1.32, "C6–C7": 1.51, "C6–N11": 1.38, "N11–C12": 1.47, "Si16–C17": 1.88}, "bader_charge_e": 0.96, "bader_charges_e": {"C1": 0.31, "N5": -1.06, "C6": 0.98, "C7": 0.02, "N11": -1.07, "C12": 0.3, "Si16": 1.88, "C17": -0.72}, "work_function_eV": {"clean": 5.75, "with_it": 3.78}, "d_band_centre_of_the_bonded_atoms_when_clean_eV": -2.13, "largest_move_of_a_slab_atom_Å": 0.11, "wavenumbers_cm-1": "200i 65 83 98 103 120 124 156 170 195 244 266 269 293 302 313 349 402 468 520 557 616 712 736 739 805 953 1001 1012 1075 1083 1097 1115 1126 1205 1296 1353 1370 1386 1392 1397 1403 1414 1423 1428 1443 1462 1518 2901 2907 2942 2956 2960 2966 2986 2996 3009 3024 3030 3092", "structure_Å": "C1 0.00 0.00 2.95; H2 0.02 -0.93 2.36; H3 0.50 -0.20 3.91; H4 -1.06 0.26 3.11; N5 0.69 1.05 2.18; C6 1.19 2.08 2.83; C7 0.85 2.33 4.28; H8 0.47 3.36 4.38; H9 0.07 1.65 4.63; H10 1.73 2.23 4.93; N11 2.04 2.97 2.21; C12 2.33 4.21 2.95; H13 3.15 4.73 2.43; H14 2.65 4.01 3.98; H15 1.46 4.89 2.95; Si16 4.17 1.91 1.81; C17 4.58 1.62 3.62; H18 3.87 0.91 4.06; H19 5.59 1.18 3.65; H20 4.59 2.56 4.18; Ir(s) 0.59 0.86 0.11; Ir(s) 1.93 3.23 0.09; Ir(s) 6.07 0.84 0.06; Ir(s) 4.72 3.28 0.06; Ir(s) 3.31 0.77 0.02"}}, "run_times": ["a search for a fragment's poses with the learned potential PET-MAD (116 atoms): 955 s on 16 vCPUs (AMD EPYC).", "a search for a step's saddles with the learned potential PET-MAD (116 atoms): 857 s on 16 vCPUs (Intel Xeon).", "rev-vdW-DF2 search for a saddle and its ends in our DFT code, with the learned potential PET-MAD choosing the steps (116 atoms): 717 s on 16 vCPUs (AMD EPYC).", "rev-vdW-DF2 relaxation of a slab in our DFT code (96 atoms): 58 s on 16 vCPUs (AMD EPYC).", "rev-vdW-DF2 single point on a slab in our DFT code, with a search for lower electronic states, 3 runs (96 to 116 atoms): 37 to 757 s each on 16 vCPUs (AMD EPYC, Intel Xeon).", "r²SCAN+rVV10 single point on a slab in our DFT code, with a search for lower electronic states, 2 runs (96 to 116 atoms): 276 to 431 s each on 16 vCPUs (AMD EPYC, Intel Xeon).", "optB88-vdW single point on a slab in our DFT code, with a search for lower electronic states, 2 runs (96 to 116 atoms): 70 to 178 s each on 16 vCPUs (AMD EPYC, Intel Xeon).", "RPBE single point on a slab in our DFT code, with a search for lower electronic states, 2 runs (96 to 116 atoms): 52 to 109 s each on 16 vCPUs (AMD EPYC, Intel Xeon).", "searches for saddles and their ends with a learned potential, and not DFT (116 atoms): 18 s on one shared H100.", "rev-vdW-DF2 force constants of an adsorbate by finite differences in our DFT code, 4 runs (116 atoms): 794 to 1,518 s each on 16 vCPUs (AMD EPYC, Intel Xeon)."]}